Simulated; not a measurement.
{"formula": "EuHg5", "space_group": "Cmmm", "property": "orbital make-up of the electronic states", "method": {"name": "r²SCAN, with Löwdin's projections of the states", "program": "our DFT code", "known_error": "In our tests on 61 crystals, our DFT code and VASP agreed within 0.05 eV on a centre and 1 point on a share nine times in ten, but another choice of orbitals often changes a share by 10 to 60% of itself, and typically moves a centre by 0.1 eV, or by 0.3 for an early metal's d and 0.7 for a metal's p."}, "notes": ["Our DFT code projects the states on free atoms' orbitals, made orthogonal by Löwdin's method, and our own script averages over energy, so counts and shares are approximate.", "A shell's centre is the mean energy of the middle 80% of its filled states, over all its element's atoms, and its marks are the means around their 10% and 90% points. Its count includes its share of the bonds, so a formally empty shell has one too.", "Energies are from the Fermi level, and states are counted down to −12 eV, or −17 for Eu 5d and Hg 5d. A shell may have gaps between its marks, so its centre is a mean and needn't be a level. Weight in a distant band can pull a mark far out, and the centre too.", "Densities of states are of both spins, and are converged to about 5%, except beside narrow peaks and in dips. Those at the Fermi level are averaged over about 0.1 eV, so beside a steep edge they take in its tail.", "The d shell of Eu is wide enough to take in part of the neighbours' states, so its weight in the filled states and at the Fermi level can be too high.", "These states are calculated without spin–orbit coupling, which would split Eu 4f and Hg 5d.", "The remaining notes are on the crystal's structure and ground state.", "r²SCAN puts Eu's filled 4f levels too high, which narrows the gap of a compound of divalent Eu or closes it, and its volume can be 5% too small.", "r²SCAN can choose the wrong magnetic order in a metal."], "caution": "Some of these results are doubtful; see the notes after them.", "values": {"filled_shells": {"Eu 5d": {"electrons_per_atom": 2.2, "centre_eV": -3.04, "lower_mark_eV": -7.5, "upper_mark_eV": -0.2}, "Eu 4f": {"electrons_per_atom": 6.9, "centre_eV": -0.48, "lower_mark_eV": -0.6, "upper_mark_eV": -0.4}, "Hg 5d": {"electrons_per_atom": 9.9, "centre_eV": -7.43, "lower_mark_eV": -8.1, "upper_mark_eV": -6.8}}, "states_at_the_fermi_level_per_eV_per_atom": 0.49, "mean_states_per_eV_per_atom_in_ranges_from_the_fermi_level": {"−1.5 to 0 eV": 1.03, "−0.3 to 0 eV": 0.53, "0 to 0.3 eV": 0.47, "0 to 1.5 eV": 0.45}, "shares_at_the_fermi_level_percent": {"Eu 5d": 32, "Eu 4f": 10, "Hg 5d": 2, "the rest": 56}, "states_at_the_fermi_level_per_eV_per_atom_of_its_element": {"Eu 5d": 0.94, "Eu 4f": 0.29, "Hg 5d": 0.01}}, "structure": {"cell": {"a": 4.643, "b": 13.804, "c": 4.846}, "sites": [["Eu", "2a", 0, 0, 0], ["Hg", "2c", 0.5, 0, 0.5], ["Hg", "4i", 0, 0.3292, 0], ["Hg", "4j", 0, 0.1674, 0.5]], "relaxed_in": "r²SCAN", "starting_structure": "a calculated one from the Open Quantum Materials Database"}, "ground_state": {"method": "r²SCAN", "program": "our DFT code", "energy_above_hull_meV_per_atom": 7, "magnetic_order": "antiferromagnetic"}, "notes_on_the_results": {"notes": ["Within 1.5 eV of the Fermi level the density of states, per eV and atom and averaged over about 0.1 eV, is highest (5.26) at −0.50 eV. It stays above half of that from −0.58 to −0.38 eV. Within 1.5 eV of the Fermi level it is lowest (0.14) at −1.20 eV.", "The rest of the states lies in shells that aren't named, such as most elements' outer s, or in no orbital, as between the atoms. At the Fermi level it is so large that the named shells are a poor description. Most metals' empty p shells aren't projected on, so their neighbours' counts and shares take in part of that weight.", "The remaining notes are on the crystal's structure and ground state.", "The crystal lies 7 meV per atom above another structure of this formula, one built by analogy with a form of SrHg₅, in space group C2/m.", "A non-collinear magnetic order, of which none was calculated, is likely to be lower."]}, "run_times": {"this_property": ["Our DFT code, r²SCAN single point with density of states (12 atoms, 180 k-points, 10×10×10 k-mesh for the density of states, spin-polarised): 2.9 min on 16 vCPUs (Intel Xeon)."]}}